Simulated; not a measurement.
{"material": "amorphous Be₀.₇Ta₀.₃O₁.₄₅ on 4H-SiC", "family": "amorphous insulators on GaN and silicon carbide", "design": {"channel": "4H-SiC", "host": "Be", "guest": "Ta", "share": 0.3, "nitrogen": 0}, "what": "one periodic stack of amorphous Be₀.₇Ta₀.₃O₁.₄₅ and 4H-SiC(0001), with two interfaces", "formula": "Be33Ta14C120H24O80Si120", "method": "Quenched from the melt with the learned potential PET-MAD, and partly relaxed in r²SCAN with the channel's inner planes held. The barriers use this stack's line-up, HSE06 edges for the channel, and dielectric-dependent PBE0 edges for the vibrating glass. The channel is two mirrored halves, whose backs are capped with hydrogen and face each other across a gap.", "check_against_measurements": {"summary": "Barriers for holes were compared with 18 photoemission values from three groups, mostly of simple oxides on GaN. A change of insulator within one group's values was 0.63 eV off, against 1.03 eV for predicting no change, but among the metal oxides alone it was hardly better than predicting no change. Barriers for electrons failed the same check (1.6 eV off, no better than no change), and oxynitrides, the interface's own dipole and the other properties are unchecked.", "properties": {"barrier for holes": {"bar": "missed, with an error in a change of 0.63 eV, where 0.5 was allowed and predicting no change gives 1.03", "least_change_taken_as_resolved": "0.65 eV"}}, "failed": {"barrier for electrons": "an error in a change of 1.63 eV, against a bar of 0.50 and 1.60 for predicting no change"}}, "known_limit": "Against 12 measured cases on GaN and SiC, ten of this method's conduction edges were within about 0.8 eV, as often high as low. MgO's was about 3 eV too low, and that of an oxide of Al and Ti 1.5 eV too high. So a change in the barrier for electrons between insulators was no better than predicting none.", "caveats": ["By our own rule, a cell is partly crystallised if its cations' strongest Bragg peak is over half a perfect crystal's. Glassy ones have 0.15 to 0.4 of it, and some lie between.", "The hybrid's gaps of these glasses can miss those of real films by about 2 eV either way. Silica's is 9.9 eV against a measured 8.9 (Afanas'ev and Stesmans, 2000), and MgO's barriers on GaN are 2.3 eV for holes and 0.1 for electrons, against a measured 1.2 and 2.8 (Supardan and colleagues, 2019)."], "quench_ps": 14.4, "partly_crystallised": false, "strongest_bragg_peak_of_the_cations": 0.194, "barriers_ev": {"electrons": 1.021, "holes": 2.347}, "r2scan_gap_at_one_k_point_ev": 2.205, "largest_force_left_ev_angstrom": 0.114, "structure_from_learned_potential": {"lattice_angstrom": [[9.228, 5.328, 0.0], [-9.228, 5.328, 0.0], [0.0, 0.0, 45.719]], "sites_fractional": [["Si", 0.0081, 0.5116, 0.6019], ["Si", 0.1735, 0.8381, 0.5983], ["Si", 0.0016, 0.008, 0.5993], ["Si", 0.1633, 0.333, 0.6003], ["Si", 0.331, 0.6663, 0.5979], ["Si", 0.3305, 0.1648, 0.5995], ["Si", 0.4997, 0.5068, 0.6002], ["Si", 0.6667, 0.8357, 0.5975], ["Si", 0.5021, 0.0001, 0.5981], ["Si", 0.67, 0.3359, 0.5997], ["Si", 0.8332, 0.6718, 0.6001], ["Si", 0.8346, 0.174, 0.5981], ["C", 0.1694, 0.6716, 0.5844], ["C", 0.338, 0.0041, 0.5849], ["C", 0.1683, 0.1698, 0.5849], ["C", 0.3317, 0.4995, 0.5859], ["C", 0.4996, 0.8333, 0.5848], ["C", 0.5004, 0.3369, 0.588], ["C", 0.6671, 0.6692, 0.5852], ["C", 0.8337, 0.0039, 0.5854], ["C", 0.6664, 0.1685, 0.585], ["C", 0.8364, 0.5054, 0.5872], ["C", 0.0028, 0.8383, 0.5871], ["C", 0.0015, 0.3406, 0.5859], ["Si", 0.1667, 0.6669, 0.544], ["Si", 0.3341, 0.0006, 0.544], ["Si", 0.1669, 0.1673, 0.5443], ["Si", 0.3326, 0.4992, 0.5445], ["Si", 0.4996, 0.8332, 0.5438], ["Si", 0.4998, 0.3341, 0.5452], ["Si", 0.6666, 0.6667, 0.5441], ["Si", 0.8337, 0.0008, 0.5441], ["Si", 0.6666, 0.1671, 0.544], ["Si", 0.8343, 0.501, 0.5452], ["Si", 0.0004, 0.8341, 0.5449], ["Si", 0.0006, 0.3353, 0.5447], ["C", 0.1667, 0.5, 0.5307], ["C", 0.3333, 0.8333, 0.5307], ["C", 0.1667, 1.0, 0.5307], ["C", 0.3333, 0.3333, 0.5307], ["C", 0.5, 0.6667, 0.5307], ["C", 0.5, 0.1667, 0.5307], ["C", 0.6667, 0.5, 0.5307], ["C", 0.8333, 0.8333, 0.5307], ["C", 0.6667, 1.0, 0.5307], ["C", 0.8333, 0.3333, 0.5307], ["C", 0.0, 0.6667, 0.5307], ["C", 0.0, 0.1667, 0.5307], ["Si", 0.1667, 0.5, 0.4893], ["Si", 0.3333, 0.8333, 0.4893], ["Si", 0.1667, 1.0, 0.4893], ["Si", 0.3333, 0.3333, 0.4893], ["Si", 0.5, 0.6667, 0.4893], ["Si", 0.5, 0.1667, 0.4893], ["Si", 0.6667, 0.5, 0.4893], ["Si", 0.8333, 0.8333, 0.4893], ["Si", 0.6667, 1.0, 0.4893], ["Si", 0.8333, 0.3333, 0.4893], ["Si", 0.0, 0.6667, 0.4893], ["Si", 0.0, 0.1667, 0.4893], ["C", 0.1667, 0.6667, 0.4755], ["C", 0.3333, 0.0, 0.4755], ["C", 0.1667, 0.1667, 0.4755], ["C", 0.3333, 0.5, 0.4755], ["C", 0.5, 0.8333, 0.4755], ["C", 0.5, 0.3333, 0.4755], ["C", 0.6667, 0.6667, 0.4755], ["C", 0.8333, 0.0, 0.4755], ["C", 0.6667, 0.1667, 0.4755], ["C", 0.8333, 0.5, 0.4755], ["C", 0.0, 0.8333, 0.4755], ["C", 0.0, 0.3333, 0.4755], ["Si", 0.1667, 0.6667, 0.4342], ["Si", 0.3333, 0.0, 0.4342], ["Si", 0.1667, 0.1667, 0.4342], ["Si", 0.3333, 0.5, 0.4342], ["Si", 0.5, 0.8333, 0.4342], ["Si", 0.5, 0.3333, 0.4342], ["Si", 0.6667, 0.6667, 0.4342], ["Si", 0.8333, 0.0, 0.4342], ["Si", 0.6667, 0.1667, 0.4342], ["Si", 0.8333, 0.5, 0.4342], ["Si", 0.0, 0.8333, 0.4342], ["Si", 0.0, 0.3333, 0.4342], ["C", 1.0, 0.5, 0.4205], ["C", 0.1667, 0.8333, 0.4205], ["C", 0.0, 0.0, 0.4205], ["C", 0.1667, 0.3333, 0.4205], ["C", 0.3333, 0.6667, 0.4205], ["C", 0.3333, 0.1667, 0.4205], ["C", 0.5, 0.5, 0.4205], ["C", 0.6667, 0.8333, 0.4205], ["C", 0.5, 1.0, 0.4205], ["C", 0.6667, 0.3333, 0.4205], ["C", 0.8333, 0.6667, 0.4205], ["C", 0.8333, 0.1667, 0.4205], ["Si", 1.0, 0.5, 0.3791], ["Si", 0.1667, 0.8333, 0.3791], ["Si", 0.0, 0.0, 0.3791], ["Si", 0.1667, 0.3333, 0.3791], ["Si", 0.3333, 0.6667, 0.3791], ["Si", 0.3333, 0.1667, 0.3791], ["Si", 0.5, 0.5, 0.3791], ["Si", 0.6667, 0.8333, 0.3791], ["Si", 0.5, 1.0, 0.3791], ["Si", 0.6667, 0.3333, 0.3791], ["Si", 0.8333, 0.6667, 0.3791], ["Si", 0.8333, 0.1667, 0.3791], ["C", 0.1667, 0.6667, 0.3653], ["C", 0.3333, 0.0, 0.3653], ["C", 0.1667, 0.1667, 0.3653], ["C", 0.3333, 0.5, 0.3653], ["C", 0.5, 0.8333, 0.3653], ["C", 0.5, 0.3333, 0.3653], ["C", 0.6667, 0.6667, 0.3653], ["C", 0.8333, 0.0, 0.3653], ["C", 0.6667, 0.1667, 0.3653], ["C", 0.8333, 0.5, 0.3653], ["C", 0.0, 0.8333, 0.3653], ["C", 0.0, 0.3333, 0.3653], ["H", 0.1667, 0.6667, 0.3419], ["H", 0.3333, 0.0, 0.3419], ["H", 0.1667, 0.1667, 0.3419], ["H", 0.3333, 0.5, 0.3419], ["H", 0.5, 0.8333, 0.3419], ["H", 0.5, 0.3333, 0.3419], ["H", 0.6667, 0.6667, 0.3419], ["H", 0.8333, 0.0, 0.3419], ["H", 0.6667, 0.1667, 0.3419], ["H", 0.8333, 0.5, 0.3419], ["H", 0.0, 0.8333, 0.3419], ["H", 0.0, 0.3333, 0.3419], ["Si", 0.0046, 0.5064, 0.9984], ["Si", 0.1652, 0.8339, 0.0003], ["Si", 0.0051, 0.0116, 0.9981], ["Si", 0.1757, 0.3391, 0.9989], ["Si", 0.3404, 0.6694, 0.9978], ["Si", 0.3268, 0.1613, 0.9996], ["Si", 0.5077, 0.5073, 0.9992], ["Si", 0.6682, 0.8418, 0.9995], ["Si", 0.4949, 0.9986, 0.0], ["Si", 0.6671, 0.3349, 0.0073], ["Si", 0.8346, 0.675, 0.001], ["Si", 0.8408, 0.1737, 0.9988], ["C", 0.1705, 0.6691, 0.0129], ["C", 0.3316, 0.9998, 0.0143], ["C", 0.1697, 0.1718, 0.0146], ["C", 0.3399, 0.5049, 0.0133], ["C", 0.5007, 0.8366, 0.0138], ["C", 0.4982, 0.3327, 0.0128], ["C", 0.6698, 0.6743, 0.0141], ["C", 0.836, 0.0056, 0.0132], ["C", 0.6674, 0.1672, 0.013], ["C", 0.835, 0.5039, 0.0134], ["C", 0.0016, 0.8392, 0.0135], ["C", 0.0059, 0.3408, 0.0126], ["Si", 0.168, 0.6668, 0.0545], ["Si", 0.3322, 0.9992, 0.0552], ["Si", 0.1667, 0.1672, 0.055], ["Si", 0.3344, 0.5011, 0.0545], ["Si", 0.4995, 0.8331, 0.0548], ["Si", 0.4984, 0.333, 0.0554], ["Si", 0.6671, 0.6689, 0.0551], ["Si", 0.8344, 0.001, 0.0544], ["Si", 0.6667, 0.1657, 0.0555], ["Si", 0.8344, 0.5011, 0.0557], ["Si", 0.0004, 0.8353, 0.0548], ["Si", 0.002, 0.3349, 0.0543], ["C", 0.1667, 0.5, 0.0687], ["C", 0.3333, 0.8333, 0.0687], ["C", 0.1667, 1.0, 0.0687], ["C", 0.3333, 0.3333, 0.0687], ["C", 0.5, 0.6667, 0.0687], ["C", 0.5, 0.1667, 0.0687], ["C", 0.6667, 0.5, 0.0687], ["C", 0.8333, 0.8333, 0.0687], ["C", 0.6667, 1.0, 0.0687], ["C", 0.8333, 0.3333, 0.0687], ["C", 0.0, 0.6667, 0.0687], ["C", 0.0, 0.1667, 0.0687], ["Si", 0.1667, 0.5, 0.1101], ["Si", 0.3333, 0.8333, 0.1101], ["Si", 0.1667, 1.0, 0.1101], ["Si", 0.3333, 0.3333, 0.1101], ["Si", 0.5, 0.6667, 0.1101], ["Si", 0.5, 0.1667, 0.1101], ["Si", 0.6667, 0.5, 0.1101], ["Si", 0.8333, 0.8333, 0.1101], ["Si", 0.6667, 1.0, 0.1101], ["Si", 0.8333, 0.3333, 0.1101], ["Si", 0.0, 0.6667, 0.1101], ["Si", 0.0, 0.1667, 0.1101], ["C", 0.1667, 0.6667, 0.1239], ["C", 0.3333, 0.0, 0.1239], ["C", 0.1667, 0.1667, 0.1239], ["C", 0.3333, 0.5, 0.1239], ["C", 0.5, 0.8333, 0.1239], ["C", 0.5, 0.3333, 0.1239], ["C", 0.6667, 0.6667, 0.1239], ["C", 0.8333, 0.0, 0.1239], ["C", 0.6667, 0.1667, 0.1239], ["C", 0.8333, 0.5, 0.1239], ["C", 0.0, 0.8333, 0.1239], ["C", 0.0, 0.3333, 0.1239], ["Si", 0.1667, 0.6667, 0.1652], ["Si", 0.3333, 0.0, 0.1652], ["Si", 0.1667, 0.1667, 0.1652], ["Si", 0.3333, 0.5, 0.1652], ["Si", 0.5, 0.8333, 0.1652], ["Si", 0.5, 0.3333, 0.1652], ["Si", 0.6667, 0.6667, 0.1652], ["Si", 0.8333, 0.0, 0.1652], ["Si", 0.6667, 0.1667, 0.1652], ["Si", 0.8333, 0.5, 0.1652], ["Si", 0.0, 0.8333, 0.1652], ["Si", 0.0, 0.3333, 0.1652], ["C", 1.0, 0.5, 0.1789], ["C", 0.1667, 0.8333, 0.1789], ["C", 0.0, 0.0, 0.1789], ["C", 0.1667, 0.3333, 0.1789], ["C", 0.3333, 0.6667, 0.1789], ["C", 0.3333, 0.1667, 0.1789], ["C", 0.5, 0.5, 0.1789], ["C", 0.6667, 0.8333, 0.1789], ["C", 0.5, 1.0, 0.1789], ["C", 0.6667, 0.3333, 0.1789], ["C", 0.8333, 0.6667, 0.1789], ["C", 0.8333, 0.1667, 0.1789], ["Si", 1.0, 0.5, 0.2203], ["Si", 0.1667, 0.8333, 0.2203], ["Si", 0.0, 0.0, 0.2203], ["Si", 0.1667, 0.3333, 0.2203], ["Si", 0.3333, 0.6667, 0.2203], ["Si", 0.3333, 0.1667, 0.2203], ["Si", 0.5, 0.5, 0.2203], ["Si", 0.6667, 0.8333, 0.2203], ["Si", 0.5, 1.0, 0.2203], ["Si", 0.6667, 0.3333, 0.2203], ["Si", 0.8333, 0.6667, 0.2203], ["Si", 0.8333, 0.1667, 0.2203], ["C", 0.1667, 0.6667, 0.2341], ["C", 0.3333, 0.0, 0.2341], ["C", 0.1667, 0.1667, 0.2341], ["C", 0.3333, 0.5, 0.2341], ["C", 0.5, 0.8333, 0.2341], ["C", 0.5, 0.3333, 0.2341], ["C", 0.6667, 0.6667, 0.2341], ["C", 0.8333, 0.0, 0.2341], ["C", 0.6667, 0.1667, 0.2341], ["C", 0.8333, 0.5, 0.2341], ["C", 0.0, 0.8333, 0.2341], ["C", 0.0, 0.3333, 0.2341], ["H", 0.1667, 0.6667, 0.2575], ["H", 0.3333, 0.0, 0.2575], ["H", 0.1667, 0.1667, 0.2575], ["H", 0.3333, 0.5, 0.2575], ["H", 0.5, 0.8333, 0.2575], ["H", 0.5, 0.3333, 0.2575], ["H", 0.6667, 0.6667, 0.2575], ["H", 0.8333, 0.0, 0.2575], ["H", 0.6667, 0.1667, 0.2575], ["H", 0.8333, 0.5, 0.2575], ["H", 0.0, 0.8333, 0.2575], ["H", 0.0, 0.3333, 0.2575], ["O", 0.3299, 0.965, 0.7154], ["O", 0.5019, 0.1445, 0.6779], ["O", 0.3056, 0.1355, 0.9643], ["O", 0.2624, 0.779, 0.6789], ["O", 0.2668, 0.6049, 0.8601], ["O", 0.9975, 0.5359, 0.9633], ["Be", 0.3692, 0.7319, 0.8424], ["Ta", 0.3079, 0.9802, 0.935], ["O", 0.6589, 0.8511, 0.964], ["Be", 0.823, 0.0225, 0.6928], ["Be", 0.3428, 0.2464, 0.9061], ["O", 0.6718, 0.0115, 0.6771], ["Be", 0.947, 0.5837, 0.8541], ["O", 0.5323, 0.8335, 0.8492], ["O", 0.5088, 0.0457, 0.8248], ["O", 0.7999, 0.8604, 0.6863], ["Be", 0.0713, 0.7689, 0.8949], ["O", 0.1638, 0.3584, 0.8736], ["O", 0.5114, 0.9907, 0.6345], ["O", 0.0232, 0.043, 0.9636], ["Be", 0.0943, 0.8045, 0.8314], ["O", 0.6172, 0.2579, 0.8663], ["O", 0.8896, 0.1806, 0.7878], ["Be", 0.2729, 0.7865, 0.714], ["O", 0.3798, 0.9427, 0.7728], ["O", 0.9626, 0.1642, 0.6809], ["O", 0.1614, 0.5198, 0.919], ["O", 0.392, 0.7536, 0.7307], ["O", 0.6749, 0.0696, 0.9195], ["Be", 0.5748, 0.7523, 0.8708], ["O", 0.1482, 0.8244, 0.964], ["Ta", 0.4128, 0.7607, 0.7753], ["O", 0.1963, 0.3404, 0.9637], ["O", 0.303, 0.1298, 0.6349], ["O", 0.4825, 0.3708, 0.8896], ["Be", 0.5944, 0.9195, 0.6507], ["O", 0.7899, 0.5476, 0.8663], ["Ta", 0.694, 0.7031, 0.6644], ["O", 0.1548, 0.9142, 0.9102], ["O", 0.8146, 0.6866, 0.6356], ["O", 0.8373, 0.1796, 0.634], ["Be", 0.1585, 0.1823, 0.9497], ["O", 0.2294, 0.5517, 0.7719], ["Be", 0.4853, 0.5184, 0.7999], ["Be", 0.9913, 0.1864, 0.6482], ["O", 0.437, 0.2587, 0.8326], ["O", 0.6212, 0.1722, 0.7512], ["O", 0.4839, 0.6546, 0.7922], ["Be", 0.6014, 0.9959, 0.8429], ["O", 0.1221, 0.6886, 0.7305], ["Ta", 0.6902, 0.1964, 0.6643], ["O", 0.1439, 0.3128, 0.6354], ["Be", 0.9503, 0.2773, 0.6991], ["O", 0.6151, 0.9121, 0.7733], ["Be", 0.8287, 0.1585, 0.933], ["Be", 0.0089, 0.2307, 0.8113], ["O", 0.1036, 0.3926, 0.8177], ["Be", 0.5624, 0.2023, 0.8339], ["Ta", 0.2627, 0.1631, 0.8093], ["Be", 0.2904, 0.532, 0.9388], ["O", 0.8447, 0.1904, 0.9645], ["O", 0.9737, 0.6364, 0.917], ["Be", 0.4116, 0.6032, 0.6509], ["O", 0.4747, 0.9884, 0.9647], ["Be", 0.7965, 0.537, 0.9054], ["O", 0.68, 0.3226, 0.6349], ["Ta", 0.0708, 0.517, 0.7477], ["O", 0.474, 0.2889, 0.728], ["Be", 0.5281, 0.5385, 0.903], ["Be", 0.1865, 0.6852, 0.6486], ["Ta", 0.4164, 0.0942, 0.746], ["Ta", 0.5534, 0.8806, 0.9318], ["Be", 0.9862, 0.6851, 0.9515], ["O", 0.5425, 0.5152, 0.9651], ["O", 0.3898, 0.5376, 0.9129], ["O", 0.6562, 0.8338, 0.634], ["Ta", 0.5939, 0.4858, 0.7268], ["O", 0.6075, 0.803, 0.9025], ["O", 0.3248, 0.7729, 0.8117], ["O", 0.4845, 0.5707, 0.7307], ["O", 0.7039, 0.3413, 0.8155], ["Ta", 0.7939, 0.509, 0.7948], ["O", 0.3249, 0.6613, 0.6342], ["Be", 0.4563, 0.677, 0.7124], ["O", 0.0066, 0.0349, 0.6348], ["O", 0.2007, 0.8398, 0.6338], ["Ta", 0.5974, 0.4515, 0.8533], ["O", 0.8953, 0.45, 0.7677], ["O", 0.563, 0.6011, 0.8643], ["O", 0.9547, 0.4372, 0.8603], ["O", 0.8193, 0.0711, 0.7268], ["O", 0.0682, 0.743, 0.8622], ["O", 0.0412, 0.5501, 0.6361], ["O", 0.3557, 0.6667, 0.9625], ["O", 0.6779, 0.5499, 0.6899], ["Ta", 0.8156, 0.2724, 0.8802], ["Ta", 0.7459, 0.0958, 0.7605], ["Be", 0.3597, 0.9396, 0.8101], ["O", 0.935, 0.2311, 0.9068], ["Be", 0.0459, 0.5411, 0.9303], ["O", 0.7432, 0.363, 0.91], ["O", 0.3339, 0.3802, 0.7978], ["O", 0.4247, 0.156, 0.914], ["O", 0.1696, 0.0139, 0.6788], ["O", 0.8393, 0.6719, 0.965], ["Be", 0.6845, 0.5999, 0.9485], ["Be", 0.2317, 0.4467, 0.7975], ["Be", 0.0988, 0.263, 0.8995], ["O", 0.8209, 0.3083, 0.6916], ["O", 0.3762, 0.8644, 0.9171], ["O", 0.7215, 0.5508, 0.7582], ["O", 0.6283, 0.5317, 0.8122], ["O", 0.1914, 0.2079, 0.9158], ["O", 0.501, 0.5391, 0.6359], ["O", 0.2165, 0.959, 0.8188], ["Be", 0.1524, 0.0857, 0.6512], ["O", 0.6869, 0.5853, 0.9162], ["O", 0.0604, 0.3881, 0.7207], ["Ta", 0.3138, 0.9795, 0.6686], ["O", 0.7524, 0.1183, 0.8544], ["Be", 0.2592, 0.5176, 0.8908], ["Be", 0.1359, 0.4492, 0.8507], ["Be", 0.572, 0.2759, 0.8994], ["O", 0.085, 0.1384, 0.8167], ["O", 0.4968, 0.6783, 0.6793], ["O", 0.2924, 0.1337, 0.7697], ["O", 0.9543, 0.6512, 0.8154]]}, "structure_after_r2scan": {"lattice_angstrom": [[9.228, 5.328, 0.0], [-9.228, 5.328, 0.0], [0.0, 0.0, 45.719]], "sites_fractional": [["Si", 0.0055, 0.507, 0.6017], ["Si", 0.1716, 0.834, 0.5984], ["Si", 0.9999, 0.0039, 0.5993], ["Si", 0.161, 0.3292, 0.6005], ["Si", 0.3298, 0.6629, 0.5978], ["Si", 0.3283, 0.1606, 0.5998], ["Si", 0.4978, 0.5025, 0.5998], ["Si", 0.6646, 0.8313, 0.5977], ["Si", 0.5005, 0.9967, 0.598], ["Si", 0.6679, 0.3318, 0.6], ["Si", 0.8306, 0.6673, 0.6001], ["Si", 0.8327, 0.17, 0.5981], ["C", 0.1677, 0.6679, 0.5844], ["C", 0.3361, 0.0006, 0.5851], ["C", 0.1669, 0.1666, 0.5851], ["C", 0.3298, 0.4961, 0.5859], ["C", 0.4983, 0.8302, 0.5848], ["C", 0.4986, 0.3328, 0.5882], ["C", 0.6656, 0.6658, 0.5851], ["C", 0.8319, 0.0002, 0.5857], ["C", 0.6649, 0.1655, 0.585], ["C", 0.834, 0.5014, 0.5874], ["C", 0.0008, 0.8344, 0.5874], ["C", 0.9994, 0.3368, 0.5859], ["Si", 0.1666, 0.6664, 0.544], ["Si", 0.3339, 0.0001, 0.5441], ["Si", 0.1669, 0.1669, 0.5444], ["Si", 0.3321, 0.4985, 0.5445], ["Si", 0.4994, 0.8326, 0.5438], ["Si", 0.4994, 0.3332, 0.5452], ["Si", 0.6663, 0.6662, 0.5441], ["Si", 0.8333, 0.0001, 0.5442], ["Si", 0.6664, 0.1666, 0.5441], ["Si", 0.8338, 0.5002, 0.5452], ["Si", 0.0002, 0.8334, 0.5449], ["Si", 0.0002, 0.3346, 0.5448], ["C", 0.1667, 0.5, 0.5307], ["C", 0.3333, 0.8333, 0.5307], ["C", 0.1667, 1.0, 0.5307], ["C", 0.3333, 0.3333, 0.5307], ["C", 0.5, 0.6667, 0.5307], ["C", 0.5, 0.1667, 0.5307], ["C", 0.6667, 0.5, 0.5307], ["C", 0.8333, 0.8333, 0.5307], ["C", 0.6667, 1.0, 0.5307], ["C", 0.8333, 0.3333, 0.5307], ["C", 0.0, 0.6667, 0.5307], ["C", 0.0, 0.1667, 0.5307], ["Si", 0.1667, 0.5, 0.4893], ["Si", 0.3333, 0.8333, 0.4893], ["Si", 0.1667, 1.0, 0.4893], ["Si", 0.3333, 0.3333, 0.4893], ["Si", 0.5, 0.6667, 0.4893], ["Si", 0.5, 0.1667, 0.4893], ["Si", 0.6667, 0.5, 0.4893], ["Si", 0.8333, 0.8333, 0.4893], ["Si", 0.6667, 1.0, 0.4893], ["Si", 0.8333, 0.3333, 0.4893], ["Si", 0.0, 0.6667, 0.4893], ["Si", 0.0, 0.1667, 0.4893], ["C", 0.1667, 0.6667, 0.4755], ["C", 0.3333, 0.0, 0.4755], ["C", 0.1667, 0.1667, 0.4755], ["C", 0.3333, 0.5, 0.4755], ["C", 0.5, 0.8333, 0.4755], ["C", 0.5, 0.3333, 0.4755], ["C", 0.6667, 0.6667, 0.4755], ["C", 0.8333, 0.0, 0.4755], ["C", 0.6667, 0.1667, 0.4755], ["C", 0.8333, 0.5, 0.4755], ["C", 0.0, 0.8333, 0.4755], ["C", 0.0, 0.3333, 0.4755], ["Si", 0.1667, 0.6667, 0.4342], ["Si", 0.3333, 0.0, 0.4342], ["Si", 0.1667, 0.1667, 0.4342], ["Si", 0.3333, 0.5, 0.4342], ["Si", 0.5, 0.8333, 0.4342], ["Si", 0.5, 0.3333, 0.4342], ["Si", 0.6667, 0.6667, 0.4342], ["Si", 0.8333, 0.0, 0.4342], ["Si", 0.6667, 0.1667, 0.4342], ["Si", 0.8333, 0.5, 0.4342], ["Si", 0.0, 0.8333, 0.4342], ["Si", 0.0, 0.3333, 0.4342], ["C", 1.0, 0.5, 0.4205], ["C", 0.1667, 0.8333, 0.4205], ["C", 0.0, 0.0, 0.4205], ["C", 0.1667, 0.3333, 0.4205], ["C", 0.3333, 0.6667, 0.4205], ["C", 0.3333, 0.1667, 0.4205], ["C", 0.5, 0.5, 0.4205], ["C", 0.6667, 0.8333, 0.4205], ["C", 0.5, 1.0, 0.4205], ["C", 0.6667, 0.3333, 0.4205], ["C", 0.8333, 0.6667, 0.4205], ["C", 0.8333, 0.1667, 0.4205], ["Si", 1.0, 0.5, 0.3791], ["Si", 0.1667, 0.8333, 0.3791], ["Si", 0.0, 0.0, 0.3791], ["Si", 0.1667, 0.3333, 0.3791], ["Si", 0.3333, 0.6667, 0.3791], ["Si", 0.3333, 0.1667, 0.3791], ["Si", 0.5, 0.5, 0.3791], ["Si", 0.6667, 0.8333, 0.3791], ["Si", 0.5, 1.0, 0.3791], ["Si", 0.6667, 0.3333, 0.3791], ["Si", 0.8333, 0.6667, 0.3791], ["Si", 0.8333, 0.1667, 0.3791], ["C", 0.1667, 0.6667, 0.3653], ["C", 0.3333, 0.0, 0.3653], ["C", 0.1667, 0.1667, 0.3653], ["C", 0.3333, 0.5, 0.3653], ["C", 0.5, 0.8333, 0.3653], ["C", 0.5, 0.3333, 0.3653], ["C", 0.6667, 0.6667, 0.3653], ["C", 0.8333, 0.0, 0.3653], ["C", 0.6667, 0.1667, 0.3653], ["C", 0.8333, 0.5, 0.3653], ["C", 0.0, 0.8333, 0.3653], ["C", 0.0, 0.3333, 0.3653], ["H", 0.1667, 0.6667, 0.3419], ["H", 0.3333, 0.0, 0.3419], ["H", 0.1667, 0.1667, 0.3419], ["H", 0.3333, 0.5, 0.3419], ["H", 0.5, 0.8333, 0.3419], ["H", 0.5, 0.3333, 0.3419], ["H", 0.6667, 0.6667, 0.3419], ["H", 0.8333, 0.0, 0.3419], ["H", 0.6667, 0.1667, 0.3419], ["H", 0.8333, 0.5, 0.3419], ["H", 0.0, 0.8333, 0.3419], ["H", 0.0, 0.3333, 0.3419], ["Si", 0.0018, 0.5013, 0.9992], ["Si", 0.1619, 0.8291, 0.0006], ["Si", 0.0017, 0.0071, 0.9986], ["Si", 0.174, 0.3354, 0.999], ["Si", 0.3385, 0.6646, 0.9979], ["Si", 0.3247, 0.1574, 0.9997], ["Si", 0.5057, 0.5031, 0.9995], ["Si", 0.6662, 0.8373, 0.0001], ["Si", 0.4916, 0.9936, 0.0001], ["Si", 0.6651, 0.3314, 0.0071], ["Si", 0.8322, 0.6702, 0.0012], ["Si", 0.837, 0.1688, 0.9989], ["C", 0.169, 0.6654, 0.0129], ["C", 0.329, 0.9961, 0.0143], ["C", 0.1677, 0.1685, 0.0145], ["C", 0.3378, 0.5009, 0.0134], ["C", 0.4986, 0.8326, 0.0139], ["C", 0.496, 0.329, 0.0129], ["C", 0.668, 0.6705, 0.0142], ["C", 0.8335, 0.0018, 0.0135], ["C", 0.6644, 0.1635, 0.0129], ["C", 0.8332, 0.5003, 0.0138], ["C", 0.9991, 0.8354, 0.0136], ["C", 0.0036, 0.336, 0.0125], ["Si", 0.168, 0.6662, 0.0545], ["Si", 0.3317, 0.9986, 0.0551], ["Si", 0.1666, 0.1668, 0.055], ["Si", 0.3342, 0.5006, 0.0545], ["Si", 0.4989, 0.8324, 0.0548], ["Si", 0.4981, 0.3321, 0.0554], ["Si", 0.6669, 0.6683, 0.0551], ["Si", 0.8339, 0.0003, 0.0545], ["Si", 0.6661, 0.1652, 0.0554], ["Si", 0.8339, 0.5003, 0.0558], ["Si", 0.9997, 0.8346, 0.0548], ["Si", 0.0017, 0.334, 0.0543], ["C", 0.1667, 0.5, 0.0687], ["C", 0.3333, 0.8333, 0.0687], ["C", 0.1667, 1.0, 0.0687], ["C", 0.3333, 0.3333, 0.0687], ["C", 0.5, 0.6667, 0.0687], ["C", 0.5, 0.1667, 0.0687], ["C", 0.6667, 0.5, 0.0687], ["C", 0.8333, 0.8333, 0.0687], ["C", 0.6667, 1.0, 0.0687], ["C", 0.8333, 0.3333, 0.0687], ["C", 0.0, 0.6667, 0.0687], ["C", 0.0, 0.1667, 0.0687], ["Si", 0.1667, 0.5, 0.1101], ["Si", 0.3333, 0.8333, 0.1101], ["Si", 0.1667, 1.0, 0.1101], ["Si", 0.3333, 0.3333, 0.1101], ["Si", 0.5, 0.6667, 0.1101], ["Si", 0.5, 0.1667, 0.1101], ["Si", 0.6667, 0.5, 0.1101], ["Si", 0.8333, 0.8333, 0.1101], ["Si", 0.6667, 1.0, 0.1101], ["Si", 0.8333, 0.3333, 0.1101], ["Si", 0.0, 0.6667, 0.1101], ["Si", 0.0, 0.1667, 0.1101], ["C", 0.1667, 0.6667, 0.1239], ["C", 0.3333, 0.0, 0.1239], ["C", 0.1667, 0.1667, 0.1239], ["C", 0.3333, 0.5, 0.1239], ["C", 0.5, 0.8333, 0.1239], ["C", 0.5, 0.3333, 0.1239], ["C", 0.6667, 0.6667, 0.1239], ["C", 0.8333, 0.0, 0.1239], ["C", 0.6667, 0.1667, 0.1239], ["C", 0.8333, 0.5, 0.1239], ["C", 0.0, 0.8333, 0.1239], ["C", 0.0, 0.3333, 0.1239], ["Si", 0.1667, 0.6667, 0.1652], ["Si", 0.3333, 0.0, 0.1652], ["Si", 0.1667, 0.1667, 0.1652], ["Si", 0.3333, 0.5, 0.1652], ["Si", 0.5, 0.8333, 0.1652], ["Si", 0.5, 0.3333, 0.1652], ["Si", 0.6667, 0.6667, 0.1652], ["Si", 0.8333, 0.0, 0.1652], ["Si", 0.6667, 0.1667, 0.1652], ["Si", 0.8333, 0.5, 0.1652], ["Si", 0.0, 0.8333, 0.1652], ["Si", 0.0, 0.3333, 0.1652], ["C", 1.0, 0.5, 0.1789], ["C", 0.1667, 0.8333, 0.1789], ["C", 0.0, 0.0, 0.1789], ["C", 0.1667, 0.3333, 0.1789], ["C", 0.3333, 0.6667, 0.1789], ["C", 0.3333, 0.1667, 0.1789], ["C", 0.5, 0.5, 0.1789], ["C", 0.6667, 0.8333, 0.1789], ["C", 0.5, 1.0, 0.1789], ["C", 0.6667, 0.3333, 0.1789], ["C", 0.8333, 0.6667, 0.1789], ["C", 0.8333, 0.1667, 0.1789], ["Si", 1.0, 0.5, 0.2203], ["Si", 0.1667, 0.8333, 0.2203], ["Si", 0.0, 0.0, 0.2203], ["Si", 0.1667, 0.3333, 0.2203], ["Si", 0.3333, 0.6667, 0.2203], ["Si", 0.3333, 0.1667, 0.2203], ["Si", 0.5, 0.5, 0.2203], ["Si", 0.6667, 0.8333, 0.2203], ["Si", 0.5, 1.0, 0.2203], ["Si", 0.6667, 0.3333, 0.2203], ["Si", 0.8333, 0.6667, 0.2203], ["Si", 0.8333, 0.1667, 0.2203], ["C", 0.1667, 0.6667, 0.2341], ["C", 0.3333, 0.0, 0.2341], ["C", 0.1667, 0.1667, 0.2341], ["C", 0.3333, 0.5, 0.2341], ["C", 0.5, 0.8333, 0.2341], ["C", 0.5, 0.3333, 0.2341], ["C", 0.6667, 0.6667, 0.2341], ["C", 0.8333, 0.0, 0.2341], ["C", 0.6667, 0.1667, 0.2341], ["C", 0.8333, 0.5, 0.2341], ["C", 0.0, 0.8333, 0.2341], ["C", 0.0, 0.3333, 0.2341], ["H", 0.1667, 0.6667, 0.2575], ["H", 0.3333, 0.0, 0.2575], ["H", 0.1667, 0.1667, 0.2575], ["H", 0.3333, 0.5, 0.2575], ["H", 0.5, 0.8333, 0.2575], ["H", 0.5, 0.3333, 0.2575], ["H", 0.6667, 0.6667, 0.2575], ["H", 0.8333, 0.0, 0.2575], ["H", 0.6667, 0.1667, 0.2575], ["H", 0.8333, 0.5, 0.2575], ["H", 0.0, 0.8333, 0.2575], ["H", 0.0, 0.3333, 0.2575], ["O", 0.3243, 0.9455, 0.7156], ["O", 0.4967, 0.1304, 0.6784], ["O", 0.2973, 0.1274, 0.9644], ["O", 0.2527, 0.7628, 0.6792], ["O", 0.2578, 0.5757, 0.8606], ["O", 0.9934, 0.5266, 0.9639], ["Be", 0.359, 0.7039, 0.843], ["Ta", 0.2966, 0.9612, 0.9352], ["O", 0.6562, 0.8421, 0.9645], ["Be", 0.816, 0.0079, 0.6925], ["Be", 0.3358, 0.2262, 0.9069], ["O", 0.6673, 0.0013, 0.6771], ["Be", 0.9369, 0.5566, 0.8546], ["O", 0.5211, 0.8079, 0.8505], ["O", 0.5002, 0.0195, 0.8252], ["O", 0.7907, 0.8454, 0.6861], ["Be", 0.0628, 0.7465, 0.8949], ["O", 0.149, 0.329, 0.8746], ["O", 0.5098, 0.9852, 0.6346], ["O", 0.0178, 0.0372, 0.9642], ["Be", 0.0847, 0.7762, 0.8315], ["O", 0.6093, 0.2317, 0.8666], ["O", 0.8757, 0.1467, 0.789], ["Be", 0.2617, 0.7664, 0.7142], ["O", 0.3699, 0.9156, 0.7732], ["O", 0.9571, 0.1508, 0.6809], ["O", 0.1511, 0.4952, 0.92], ["O", 0.3747, 0.724, 0.7309], ["O", 0.6609, 0.0418, 0.9203], ["Be", 0.5607, 0.7256, 0.8723], ["O", 0.141, 0.8141, 0.9643], ["Ta", 0.4015, 0.7324, 0.7757], ["O", 0.1989, 0.3375, 0.9636], ["O", 0.2995, 0.1226, 0.6353], ["O", 0.4738, 0.3464, 0.8898], ["Be", 0.5924, 0.9128, 0.6502], ["O", 0.7807, 0.5232, 0.8667], ["Ta", 0.6851, 0.6862, 0.6645], ["O", 0.1451, 0.8939, 0.9097], ["O", 0.8096, 0.6764, 0.6358], ["O", 0.833, 0.1717, 0.6342], ["Be", 0.1603, 0.1692, 0.9508], ["O", 0.2175, 0.5245, 0.7726], ["Be", 0.4752, 0.492, 0.8006], ["Be", 0.9882, 0.1772, 0.6481], ["O", 0.4294, 0.2326, 0.8332], ["O", 0.6118, 0.1456, 0.7529], ["O", 0.4719, 0.6284, 0.7939], ["Be", 0.5917, 0.9696, 0.8436], ["O", 0.1119, 0.6708, 0.7316], ["Ta", 0.6859, 0.1874, 0.6641], ["O", 0.1397, 0.308, 0.6356], ["Be", 0.9464, 0.2663, 0.6983], ["O", 0.604, 0.8804, 0.7715], ["Be", 0.8143, 0.1321, 0.934], ["Be", 0.9966, 0.1999, 0.8122], ["O", 0.0902, 0.3626, 0.8183], ["Be", 0.5539, 0.1764, 0.8342], ["Ta", 0.253, 0.1359, 0.8106], ["Be", 0.2774, 0.4987, 0.9403], ["O", 0.8363, 0.1811, 0.9646], ["O", 0.9655, 0.6162, 0.9172], ["Be", 0.4054, 0.5923, 0.6507], ["O", 0.4641, 0.9747, 0.9649], ["Be", 0.7881, 0.5125, 0.9061], ["O", 0.6754, 0.3154, 0.6354], ["Ta", 0.0639, 0.4973, 0.7475], ["O", 0.4652, 0.2638, 0.7284], ["Be", 0.5179, 0.5123, 0.9042], ["Be", 0.182, 0.6751, 0.6483], ["Ta", 0.4092, 0.0717, 0.7468], ["Ta", 0.5367, 0.853, 0.9333], ["Be", 0.9794, 0.67, 0.9517], ["O", 0.5392, 0.5092, 0.9653], ["O", 0.376, 0.5037, 0.9137], ["O", 0.6499, 0.8233, 0.6343], ["Ta", 0.5822, 0.462, 0.7268], ["O", 0.5886, 0.7715, 0.9043], ["O", 0.3151, 0.7464, 0.8125], ["O", 0.4708, 0.5445, 0.7314], ["O", 0.6944, 0.3129, 0.8151], ["Ta", 0.7839, 0.4807, 0.7946], ["O", 0.3222, 0.6551, 0.6343], ["Be", 0.4424, 0.6497, 0.7127], ["O", 0.0051, 0.029, 0.635], ["O", 0.1985, 0.832, 0.634], ["Ta", 0.5882, 0.4289, 0.8539], ["O", 0.8878, 0.4238, 0.7674], ["O", 0.5544, 0.5782, 0.8648], ["O", 0.9448, 0.4108, 0.8611], ["O", 0.8116, 0.0503, 0.7268], ["O", 0.0592, 0.7157, 0.8624], ["O", 0.0367, 0.5422, 0.6361], ["O", 0.3545, 0.6568, 0.9623], ["O", 0.6704, 0.535, 0.6905], ["Ta", 0.8057, 0.2449, 0.8808], ["Ta", 0.7367, 0.0676, 0.7607], ["Be", 0.3512, 0.9129, 0.8102], ["O", 0.9217, 0.2005, 0.9077], ["Be", 0.0388, 0.5223, 0.9311], ["O", 0.7348, 0.3384, 0.9103], ["O", 0.323, 0.3544, 0.7992], ["O", 0.4181, 0.1372, 0.9147], ["O", 0.1655, 0.0014, 0.6792], ["O", 0.8356, 0.6632, 0.9649], ["Be", 0.6809, 0.5888, 0.9487], ["Be", 0.2184, 0.4181, 0.7981], ["Be", 0.0849, 0.2333, 0.9004], ["O", 0.8156, 0.2962, 0.692], ["O", 0.3618, 0.8433, 0.9179], ["O", 0.708, 0.522, 0.7585], ["O", 0.6178, 0.5039, 0.8126], ["O", 0.1838, 0.1858, 0.9166], ["O", 0.4976, 0.5313, 0.6357], ["O", 0.2079, 0.9313, 0.8194], ["Be", 0.1494, 0.0736, 0.6513], ["O", 0.6782, 0.5603, 0.9166], ["O", 0.0592, 0.3742, 0.7197], ["Ta", 0.3086, 0.9659, 0.6688], ["O", 0.7433, 0.0911, 0.8549], ["Be", 0.2465, 0.4881, 0.8918], ["Be", 0.1254, 0.4206, 0.8514], ["Be", 0.5642, 0.2513, 0.8994], ["O", 0.0744, 0.1095, 0.8176], ["O", 0.4862, 0.6572, 0.6799], ["O", 0.2862, 0.1097, 0.7711], ["O", 0.9434, 0.6225, 0.8156]]}, "definitions": "The barrier for holes is the channel's valence edge less the insulator's, and that for electrons is the insulator's conduction edge less the channel's. By our own rule, the glass's valence edge passes over one filled level for every 20 anions, which in oxides usually puts it 0.2 to 0.7 eV under the highest, and with nitrogen can put it further. Its conduction edge passes over up to as many empty levels that are spread over fewer than ten atoms.", "run_times": ["r²SCAN and HSE06 on the channel's crystal (8 atoms): 8 s on 16 vCPUs (Intel Xeon).", "melt, quench and vibrations of the glass with PET-MAD, 6 runs (130 atoms): 1,464 to 1,588 s each on 4 vCPUs (Intel Xeon).", "r²SCAN relaxation of the glass in the DFT code, 6 runs (130 atoms): 190 to 604 s each on 16 vCPUs (AMD EPYC, Intel Xeon).", "levels of the glass in the DFT code, once with HSE06 and twice with dielectric-dependent PBE0, 6 runs (130 atoms): 199 to 455 s each on 16 vCPUs (AMD EPYC, Intel Xeon).", "melt and quench of the insulator on the channel with PET-MAD, 10 runs (295 atoms): 1,295 to 3,525 s each on 16 vCPUs (AMD EPYC, Intel Xeon).", "r²SCAN relaxation of the stack in the DFT code, 10 runs (391 atoms): 182 to 538 s each on 16 vCPUs (AMD EPYC, Intel Xeon)."]}